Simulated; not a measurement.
{"conductor": "Ru (hcp)", "grain_boundary": "asymmetric 70° boundary (10 -6 -4 1)/(8 -6 -2 -9)", "guest": "C", "series": ["One C atom in each repeat of the asymmetric 70° boundary (10 -6 -4 1)/(8 -6 -2 -9) of Ru (hcp)"], "method_of_the_energies": "Plane-wave PAW DFT in our DFT code, at 0 K, without vibrations or spin–orbit coupling. The periodic cell has 238 atoms, and two boundaries about 16 Å apart, which an inversion makes alike. r²SCAN relaxed its atoms (to 0.015 eV/Å, on a coarser mesh, and without the program's test for saddles) and its third vector. The energies are single points on a mesh of 20 k-points in the whole zone, in a single layer along the normal, with a Gaussian smearing of 0.15 eV extrapolated to none, and with the search for lower electronic states on. Those in PBEsol and RPBE are on r²SCAN's structures, scaled evenly to each method's own bulk volume. The plane waves fade out smoothly around 540 eV in r²SCAN, 510 eV in PBEsol and 510 eV in RPBE. The segregation energy is the cost of moving the guest to the boundary from the perfect crystal, so a negative one favours the boundary. In the perfect crystal the guest has the lowest of 3 forms that r²SCAN relaxed, in holes that a learned potential proposed or in an atom's place. That cell is fixed, and has 144 sites and 66 k-points. Any of the host's atoms that are gained or lost count at the bulk's energy. The clean boundary has the same cutoffs and k-points.", "method_of_the_resistance": "Landauer transmission at zero bias between two semi-infinite perfect crystals, from plane-wave PAW DFT in our DFT code, in r²SCAN, PBEsol and LAK (the meta-GGA of Lebeda, Aschebrock and Kümmel), all on one structure. The junction's potential comes from a slab of 344 atoms, with about 15 Å or more of each crystal, k-points that span 38 Å or more, a Gaussian smearing of 0.1 eV and no search for lower electronic states. Each crystal's potential comes from a bulk run of its own. The plane waves fade out smoothly around 540 eV in r²SCAN, 510 eV in PBEsol and 570 eV in LAK. The conductance per area, G, is averaged over the electrons' energies at 300 K, with the atoms at rest, and is summed over 52 inequivalent k-points in r²SCAN, on a fixed mesh of 10×10. With G₁ and G₂ the perfect crystals' ballistic conductances, the specific resistance is 1/G − (1/G₁ + 1/G₂)/2, a formula that takes the arriving electrons' directions to be randomised. 1 fΩ m² is 10⁻¹⁵ Ω m². The junction is one boundary of the periodic cell, cut midway to the next on each side, and not relaxed again. The program's second, refined self-consistent run was left out.", "structure_found_by": "The clean boundary is the lowest that r²SCAN relaxed after a search on learned potentials. The learned potential PET-MAD relaxed one C atom in each of 152 of the boundary's holes, which gave 94 unlike sites that lie within 4 Å of its plane and beside a disturbed atom. This series takes that potential's three lowest, and others spread evenly over its ranks. This one was number 9 from the lowest, and r²SCAN relaxed it, with no annealing. The guests repeat with the cell.", "tests": "For three lone O and C atoms at such boundaries in Ru and Cu, finer meshes at the boundary changed the segregation energy by at most 0.025 eV (2.5%). A finer sum over k-points, with 15 Å of each crystal in place of 11, changed the added resistance by at most 3% of itself. Thicker grains weren't tested with a guest. Without one, grains about 1.7 times as thick changed the resistance by 7% in MoSi2, by 4% in Cu and by under 2% in seven other conductors. On 15 ordered grain boundaries in 11 conductors, 25 Å of each crystal in the slab changed the resistance by at most 0.5%. As a second code, SIESTA with TBtrans repeated 21 of our smaller general boundaries and faults in PBEsol, on the same structures and by the same formula. Of those, 9 had guests, and all were drawn at random. Our DFT code's whole resistance differed from SIESTA's by a median 0.9%, and by at most 19%.", "lab_check": "We found no usable measurement of what a known amount of an impurity adds to a boundary's resistance. On elemental metals' clean boundaries this method missed its lab check, as in earlier studies, since real polycrystals resisted up to several times as much. These energies haven't been compared with measurements.", "geometry": {"chosen": "At random, from the boundaries with unlike planes on the two sides that fit a small periodic cell, are turned by over 15° and lie over 10° from a symmetric one. It stands for a general boundary, but isn't a draw from a real film's.", "lower grain": {"plane": "(10 -6 -4 1)", "along_x": "[0 -1 1 -2]"}, "upper grain": {"plane": "(8 -6 -2 -9)", "along_x": "[-2 -5 7 0]"}, "disorientation_deg": 70, "that_smallest_equivalent_rotation's_axis_from_the_boundary's_normal_deg": 36, "largest_strain_of_either_grain_in_the_plane_percent": 0.14, "r²SCAN_lattice_constants_A": [2.704, 2.704, 4.262]}, "guests_per_nm2": 0.99, "segregation_energy_eV": {"r²SCAN": -1.3, "PBEsol": -1.34, "RPBE": -1.13}, "resistance": {"r²SCAN": {"specific_resistance_fOhm_m2": 0.771, "conductance_per_fOhm_m2": 0.7116, "perfect_crystal's_ballistic_conductance_per_fOhm_m2": {"lower grain": 1.48, "upper grain": 1.69}, "percent_of_channels_reflected": {"lower grain": 52.0, "upper grain": 57.8}, "percent_that_must_reflect_for_want_of_a_channel_at_the_same_wavevector_of_this_cell": {"lower grain": 0.0, "upper grain": 12.0}, "change_in_the_resistance_on_every_other_k_point_percent": 0.6}, "PBEsol": {"specific_resistance_fOhm_m2": 0.774, "conductance_per_fOhm_m2": 0.7088, "perfect_crystal's_ballistic_conductance_per_fOhm_m2": {"lower grain": 1.48, "upper grain": 1.68}, "percent_of_channels_reflected": {"lower grain": 52.0, "upper grain": 57.8}, "percent_that_must_reflect_for_want_of_a_channel_at_the_same_wavevector_of_this_cell": {"lower grain": 0.0, "upper grain": 13.0}, "change_in_the_resistance_on_every_other_k_point_percent": 0.3}, "LAK": {"specific_resistance_fOhm_m2": 0.777, "conductance_per_fOhm_m2": 0.709, "perfect_crystal's_ballistic_conductance_per_fOhm_m2": {"lower grain": 1.48, "upper grain": 1.69}, "percent_of_channels_reflected": {"lower grain": 52.3, "upper grain": 58.0}, "percent_that_must_reflect_for_want_of_a_channel_at_the_same_wavevector_of_this_cell": {"lower grain": 0.0, "upper grain": 12.0}, "change_in_the_resistance_on_every_other_k_point_percent": 0.5}}, "its_range_across_methods_as_percent_of_their_mean": 0.8, "resistivity_that_one_such_boundary_across_a_line_every_10_nm_would_add_uOhm_cm": {"r²SCAN": 7.71, "PBEsol": 7.74, "LAK": 7.77}, "the_clean_boundary": {"r²SCAN_energy_J_m2": 2.21, "specific_resistance_fOhm_m2": {"r²SCAN": 0.76, "PBEsol": 0.763, "LAK": 0.765}}, "added_resistance": {"fOhm_m2": {"r²SCAN": 0.012, "PBEsol": 0.012, "LAK": 0.012}, "as_percent_of_the_clean": {"r²SCAN": 1.6, "PBEsol": 1.5, "LAK": 1.6}, "agreement": "Every method has the resistance rise.", "fOhm_m2_on_every_other_k_point": {"r²SCAN": 0.014, "PBEsol": 0.014, "LAK": 0.013}}, "the_boundary": {"about": "In r²SCAN, against the perfect crystal with as many atoms. An atom is disturbed if its dozen or so nearest neighbours lie, as a root mean square, over 0.26 Å from their places on either side. Those counts, the distances and the holes are of the host's atoms alone. A guest's neighbours reach to 1.25 times its shortest bond to another element, allowing for the atoms' sizes.", "guests": [{"height_over_the_boundary's_plane_A": -1.8, "neighbours_A": [["Ru", 2.0], ["Ru", 2.02], ["Ru", 2.04], ["Ru", 2.08], ["Ru", 2.27]], "Voronoi_volume_A3": 10.1, "Bader_charge_e": -0.8}], "the_guest_in_the_bulk": {"sort": "an added atom", "neighbours_A": [["Ru", 2.0], ["Ru", 2.0], ["Ru", 2.0], ["Ru", 2.0], ["Ru", 2.0], ["Ru", 2.0]], "Voronoi_volume_A3": 8.0, "Bader_charge_e": -0.9}, "farthest_that_a_host_atom_moved_A": 0.17, "with_the_guests": {"repeat's_area_A2": 100.7, "excess_volume_A3_per_A2": 0.33, "disturbed_atoms_per_nm2": 38.7, "thickness_of_their_layer_A": 6.9, "change_in_pairs_within_3.24_A_per_nm2": {"Ru–Ru": -18.9}, "shortest_distances_A": {"Ru–Ru": {"here": 2.39, "in_the_bulk": 2.64}}, "roomiest_hole's_distance_to_its_atoms_A": {"here": 2.13, "in_the_bulk": 1.89}}, "clean": {"repeat's_area_A2": 100.7, "excess_volume_A3_per_A2": 0.29, "disturbed_atoms_per_nm2": 38.7, "thickness_of_their_layer_A": 6.9, "change_in_pairs_within_3.24_A_per_nm2": {"Ru–Ru": -16.9}, "shortest_distances_A": {"Ru–Ru": {"here": 2.39, "in_the_bulk": 2.64}}, "roomiest_hole's_distance_to_its_atoms_A": {"here": 2.11, "in_the_bulk": 1.89}}}, "structure": {"repeat_in_the_plane_A": [[9.7382, 0.0, 0.0], [4.1066, 10.3436, 0.0]], "lower_crystal": {"fills_the_heights_below_A": -0.134, "vectors_A": [[-9.7382, 0.0, 0.0], [-4.1066, -10.3436, 0.0], [-3.7427, -2.0334, 0.2681]], "atoms_A": [["Ru", 5.054, 1.687, -1.586], ["Ru", 3.558, 0.169, -0.022]]}, "atoms_between_A": [["Ru", 3.566, 0.17, -0.029], ["Ru", 10.278, 10.174, 0.029], ["Ru", 3.914, 8.485, 0.294], ["Ru", 6.545, 8.131, 0.325], ["Ru", 9.916, 6.447, 0.537], ["Ru", 2.797, 6.11, 0.57], ["Ru", 6.176, 4.413, 0.782], ["Ru", 8.797, 4.068, 0.8], ["Ru", 2.447, 2.379, 1.023], ["Ru", 5.062, 2.041, 1.079], ["Ru", 8.413, 0.351, 1.318], ["Ru", 1.317, 0.015, 1.341], ["Ru", 8.792, 8.665, 1.615], ["Ru", 11.408, 8.321, 1.671], ["Ru", 5.028, 6.62, 1.886], ["Ru", 7.661, 6.279, 1.917], ["Ru", 11.056, 4.585, 2.093], ["Ru", 3.934, 4.249, 2.142], ["Ru", 9.933, 2.206, 2.383], ["Ru", 7.301, 2.542, 2.405], ["Ru", 3.555, 0.515, 2.665], ["Ru", 6.165, 0.192, 2.707], ["Ru", 3.901, 8.831, 2.919], ["Ru", 6.53, 8.502, 2.944], ["Ru", 9.937, 6.798, 3.231], ["Ru", 2.788, 6.481, 3.28], ["Ru", 8.818, 4.403, 3.435], ["Ru", 6.177, 4.76, 3.492], ["Ru", 2.454, 2.718, 3.725], ["Ru", 5.049, 2.385, 3.755], ["Ru", 8.378, 0.7, 3.955], ["Ru", 1.31, 0.34, 3.969], ["Ru", 8.85, 9.01, 4.242], ["Ru", 11.401, 8.696, 4.409], ["Ru", 7.657, 6.628, 4.516], ["Ru", 5.06, 7.043, 4.605], ["Ru", 11.021, 4.882, 4.766], ["Ru", 3.941, 4.621, 4.767], ["Ru", 9.952, 2.526, 4.976], ["Ru", 7.29, 2.903, 5.075], ["C", 5.238, 9.048, 5.115], ["Ru", 3.593, 0.832, 5.387], ["Ru", 6.169, 0.507, 5.505], ["Ru", 8.77, 4.835, 5.971], ["Ru", 9.732, 7.24, 6.0], ["Ru", 12.25, 6.788, 6.007], ["Ru", 7.02, 8.656, 6.022], ["Ru", 6.158, 5.264, 6.239], ["Ru", 5.014, 2.868, 6.278], ["Ru", 8.599, 0.287, 6.469], ["Ru", 2.339, 2.911, 6.479], ["Ru", 1.385, 0.369, 6.641], ["Ru", 4.251, 8.423, 6.767], ["Ru", 3.694, 5.001, 7.19], ["Ru", 9.552, 2.514, 7.382], ["Ru", 11.355, 8.763, 7.39], ["Ru", 10.794, 4.989, 7.461], ["Ru", 6.998, 1.965, 7.701], ["Ru", 7.745, 6.927, 7.864], ["Ru", 8.86, 9.334, 8.064], ["Ru", 8.002, 4.373, 8.185], ["Ru", 4.266, 1.594, 8.207], ["Ru", 5.17, 6.615, 8.504], ["Ru", 6.228, 9.002, 8.601], ["Ru", 5.519, 3.98, 8.604], ["Ru", 1.689, 1.38, 8.821], ["Ru", 12.195, 6.358, 9.026], ["Ru", 2.793, 3.661, 9.094], ["Ru", 8.832, 0.95, 9.266], ["Ru", 3.599, 8.68, 9.327], ["Ru", 9.569, 5.937, 9.563], ["Ru", 9.983, 3.324, 9.713], ["Ru", 6.189, 0.551, 9.743], ["Ru", 10.705, 8.344, 9.823], ["Ru", 6.937, 5.566, 10.142], ["Ru", 7.327, 2.874, 10.19], ["Ru", 3.585, 0.148, 10.311], ["Ru", 8.073, 7.939, 10.313], ["Ru", 4.333, 5.211, 10.607], ["Ru", 4.702, 2.532, 10.679], ["Ru", 5.091, 10.18, 10.856], ["Ru", 5.455, 7.593, 10.916], ["Ru", 11.479, 4.849, 11.181], ["Ru", 2.112, 2.194, 11.277], ["Ru", 12.181, 9.804, 11.42], ["Ru", 12.577, 7.218, 11.465], ["Ru", 8.832, 4.469, 11.71], ["Ru", 9.213, 1.822, 11.76], ["Ru", 9.555, 9.437, 11.945], ["Ru", 9.953, 6.842, 11.996], ["Ru", 6.208, 4.086, 12.248], ["Ru", 6.573, 1.447, 12.271], ["Ru", 6.954, 9.074, 12.476], ["Ru", 7.335, 6.475, 12.544], ["Ru", 3.598, 3.72, 12.776], ["Ru", 3.968, 1.094, 12.816], ["Ru", 4.328, 8.718, 13.036], ["Ru", 4.71, 6.105, 13.067], ["Ru", 10.7, 3.354, 13.315], ["Ru", 1.342, 0.729, 13.353], ["Ru", 11.448, 8.344, 13.568], ["Ru", 11.827, 5.728, 13.618], ["Ru", 8.077, 2.975, 13.837], ["Ru", 8.459, 0.357, 13.889], ["Ru", 8.829, 7.975, 14.105], ["Ru", 9.204, 5.366, 14.151], ["Ru", 5.461, 2.611, 14.38], ["Ru", 5.84, -0.008, 14.42], ["Ru", 6.203, 7.608, 14.64], ["Ru", 6.581, 4.993, 14.686], ["Ru", 2.842, 2.247, 14.913], ["Ru", 7.322, 9.965, 14.953], ["Ru", 3.585, 7.234, 15.175], ["Ru", 3.962, 4.621, 15.223], ["Ru", 9.955, 1.877, 15.451], ["Ru", 4.701, 9.607, 15.496], ["Ru", 10.699, 6.868, 15.713], ["Ru", 11.077, 4.255, 15.758], ["Ru", 7.335, 1.51, 15.989], ["Ru", 11.818, 9.236, 16.033]], "upper_crystal": {"fills_the_heights_above_A": 16.138, "vectors_A": [[-9.7382, 0.0, 0.0], [-4.1066, -10.3436, 0.0], [0.7426, 4.988, 0.2679]], "atoms_A": [["Ru", 8.077, 6.498, 16.25], ["Ru", 8.455, 3.882, 16.294]]}}, "run_times": ["relaxations of the guest in the boundary's holes, on the learned potential PET-MAD (238 atoms): 542 s on 32 vCPUs (AMD EPYC).", "r²SCAN relaxation of the boundary with its guest, in our DFT code (238 atoms): 24 s on one H200.", "r²SCAN single points of the grains' perfect crystals, in our DFT code, 2 runs (2 atoms): 10 to 12 s each on one H200.", "r²SCAN relaxation of the clean boundary, in our DFT code (236 atoms): 16 s on one H200.", "relaxations of the guest in the perfect crystal's holes, on the learned potential PET-MAD (145 atoms): 63 s on 16 vCPUs (Intel Xeon).", "r²SCAN relaxation of the guest in the perfect crystal, in our DFT code, 3 runs (144 to 145 atoms): 190 to 307 s each on 16 vCPUs (AMD EPYC).", "r²SCAN single point of the perfect supercell, in our DFT code (144 atoms): 56 s on 16 vCPUs (AMD EPYC).", "r²SCAN single point of the guest in the perfect crystal, in our DFT code (145 atoms): 96 s on one H200.", "r²SCAN single point of the perfect supercell, in our DFT code (144 atoms): 72 s on one H200.", "PBEsol relaxation of the bulk, in our DFT code (2 atoms): 8 s on 16 vCPUs (AMD EPYC).", "PBEsol single point of the guest in the perfect crystal, in our DFT code (145 atoms): 54 s on one H200.", "PBEsol single point of the perfect supercell, in our DFT code (144 atoms): 40 s on one H200.", "RPBE relaxation of the bulk, in our DFT code (2 atoms): 9 s on 16 vCPUs (AMD EPYC).", "RPBE single point of the guest in the perfect crystal, in our DFT code (145 atoms): 67 s on one H200.", "RPBE single point of the perfect supercell, in our DFT code (144 atoms): 44 s on one H200.", "r²SCAN single point of the bicrystal with its guests, in our DFT code (238 atoms): 91 s on one H200.", "PBEsol single point of the bicrystal with its guests, in our DFT code (238 atoms): 48 s on one H200.", "PBEsol single points of the grains' perfect crystals, in our DFT code (2 atoms): 13 s on one H200.", "RPBE single point of the bicrystal with its guests, in our DFT code (238 atoms): 54 s on one H200.", "RPBE single points of the grains' perfect crystals, in our DFT code (2 atoms): 9 s on one H200.", "r²SCAN single point of the bicrystal, in our DFT code (236 atoms): 90 s on one H200.", "PBEsol single point of the bicrystal, in our DFT code (236 atoms): 50 s on one H200.", "RPBE single point of the bicrystal, in our DFT code (236 atoms): 46 s on one H200.", "r²SCAN transmission in our DFT code, 2 runs (343 to 344 atoms): 297 to 325 s each on one H200.", "PBEsol transmission in our DFT code, 2 runs (343 to 344 atoms): 279 to 285 s each on one H200.", "LAK transmission in our DFT code, 2 runs (343 to 344 atoms): 324 to 352 s each on one H200.", "r²SCAN relaxation of the boundary with its guests taken out again, in our DFT code (236 atoms): 20 s on one H200."]}